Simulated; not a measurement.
{"formula": "HfV2", "space_group": "Fd-3m", "property": "the elastic constants, and the bulk, shear and Young's moduli", "method": {"name": "small strains, starting from the crystal as relaxed in optB88-vdW", "program": "VASP 6.6.1", "run_in": "optB88-vdW", "as_run": ["VASP strained the relaxed crystal, in optB88-vdW."], "in_general": "The cell is strained slightly along each independent direction, its atoms are relaxed, and the elastic constants are read from the stresses, in the ground state's own method and magnetic order. The moduli are Hill's means for a dense polycrystal at 0 K. They say how a perfect crystal gives at first, and nothing of when it yields or breaks. Our DFT code, VASP or ABINIT gives the forces and stresses, and our own scripts fit the constants to them. Outside our DFT code they also relax the atoms, and they correct VASP's stress for its cutoff."}, "notes": ["VASP strained the relaxed crystal, in optB88-vdW."], "values": {"bulk_modulus_in_GPa": 150, "shear_modulus_in_GPa": 3, "Young's_modulus_in_GPa": 9}, "structure": {"origin_choice": 2, "cell": {"a": 7.278}, "sites": [["Hf", "8a", 0.125, 0.125, 0.125], ["V", "16d", 0.5, 0.5, 0.5]], "relaxed_in": "optB88-vdW", "starting_structure": "a measured one from the Crystallography Open Database"}, "notes_on_the_results": {"notes": ["Elastic constants in GPa (atoms relaxed under strains of about 2%): C₁₁ = 156, C₁₂ = 147, C₄₄ = 2.2.", "A polycrystal, by Hill's mean: bulk modulus 150 GPa, shear modulus 3.0 GPa, Young's modulus 8.9 GPa, Poisson's ratio 0.49."]}, "run_times": {"this_calculation": ["The learned potential PET-OMat, finite-difference Hessian to precondition DFT's relaxation, 2 runs (6 atoms): 9 to 11 s each on 4 vCPUs (Intel Xeon).", "VASP, optB88-vdW relaxation in a fixed cell for the elastic constants, 2 runs (6 atoms, 13×13×13 k-mesh): 6.6 min (2 steps) and 9.7 min (3 steps) on 16 vCPUs (AMD EPYC).", "Together these used 4.4 vCPU-hours."]}}